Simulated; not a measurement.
{"formula": "AgCuGeF6", "space_group": "P-31c", "property": "electric field gradients and quadrupole couplings", "method": {"name": "r²SCAN", "program": "dft", "known_error": "In our tests on 74 crystals, 83 quadrupole couplings of various elements lay typically 10% from the measured ones, and within 25% four times in five, though small ones can be far off."}, "notes": ["The gradients are for atoms at rest. Vzz is the tensor's principal value of largest size. A coupling is the size of eQVzz/h, for the isotope's tabulated quadrupole moment Q (Stone, IAEA, INDC(NDS)-0833, 2021).", "The remaining notes are on the crystal's structure and ground state.", "r²SCAN puts Cu's and Ag's filled d levels too high, so such a compound's gap is typically 1 to 2 eV too narrow, and can close."], "caution": "Some of these results are doubtful; see the notes after them.", "values": {"sites": {"Ag": {"Vzz_1e21_V_per_m2": 0.8, "asymmetry": 0.0}, "Cu": {"Vzz_1e21_V_per_m2": 3.29, "asymmetry": 0.0, "Vzz_axis": "along c", "isotope": "63Cu", "quadrupole_coupling_size_MHz": 17.5, "highest_NQR_line_MHz": 8.76}, "Ge": {"Vzz_1e21_V_per_m2": 0.63, "asymmetry": 0.0, "isotope": "73Ge", "quadrupole_coupling_size_MHz": 3.0, "highest_NQR_line_MHz": 0.5}, "F": {"Vzz_1e21_V_per_m2": 12.9, "asymmetry": 0.42}}}, "structure": {"cell": {"a": 5.477, "c": 9.593}, "sites": [["Ag", "2b", 0, 0, 0], ["Cu", "2c", "1/3", "2/3", 0.25], ["Ge", "2d", "2/3", "1/3", 0.25], ["F", "12i", 0.0566, 0.3994, 0.6431]], "relaxed_in": "r²SCAN", "starting_structure": "a calculated one from the Alexandria database"}, "ground_state": {"method": "r²SCAN", "program": "dft", "energy_above_hull_meV_per_atom": 99, "magnetic_order": "none"}, "notes_on_the_results": {"notes": ["By Löwdin's projections, Cu's d orbitals hold 9.94 electrons, and dxy + dx²−y² − (dxz + dyz)/2 − dz² is +0.02, with z along the axis of Vzz. These counts move charge from anions to cations, so they compare only between sites with like neighbours, and to about 0.03 electron. A positive imbalance makes Vzz more positive, but uneven p orbitals, which aren't counted, often outweigh it.", "At Ag, Ge and F, a coarser mesh of k-points may change the gradient by up to a quarter, or by 0.04 × 10²¹ V/m² where it is small."]}, "run_times": {"this_property": ["r²SCAN single point with electric field gradients, 2 runs (18 atoms): 11 s (486 k-points) and 22 s (1,008 k-points) on 16 vCPUs (AMD EPYC).", "r²SCAN single point (18 atoms, 486 k-points): 18 s on 16 vCPUs (AMD EPYC).", "Together these used 14 vCPU-minutes."]}}